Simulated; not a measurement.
{"formula": "MgTe2O5", "space_group": "Pbcn", "property": "point defect", "of": {"defect": "Mg vacancy"}, "method": {"name": "HSE06 supercell at one k-point, with the atoms held where r²SCAN left them after a search in PBEsol, and corrected for its size", "program": "VASP 6.6.1, with our DFT code for the band gap and the permittivities, and pydefect 0.10.1 for the correction"}, "notes": ["Charges from +2 to −2 were calculated, in a supercell of 128 atoms whose images lie 12.9 Å apart. There, at one mean-value k-point, away from Γ, VASP relaxed 34 defect structures with PBEsol, and then, with r²SCAN, the best at each charge that the defect held. A relaxation stops, often at its first step in the second functional, once it is predicted to gain under 4 meV more in the first or 8 meV in the second, and that gain is counted. One that runs out of steps may have up to 50 meV left. The size correction (after Kumagai and Oba) uses a static permittivity of 8 to 21 by axis.", "At a charge of 0 or above, the vacancy's holes can bond the anions around it in many ways. So further starting structures brought those anions together, or moved one towards the empty site. The most promising new structures, if any, were also relaxed in r²SCAN, and count where it finds them clearly lower. A still lower one isn't ruled out.", "The remaining notes are on the crystal's structure and ground state.", "The gap in r²SCAN is typically 20 to 30% too narrow, by our tests."], "caution": "Some of these results are doubtful; see the notes after them.", "structure": {"cell": {"a": 7.291, "b": 10.697, "c": 5.988}, "sites": [["Mg", "4c", 0, 0.0574, 0.25], ["Te", "8d", 0.1347, 0.3455, 0.009], ["O", "4c", 0, 0.4372, 0.25], ["O", "8d", 0.1485, 0.066, 0.5504], ["O", "8d", 0.1897, 0.2051, 0.1832]], "relaxed_in": "r²SCAN", "starting_structure": "a measured one from the Crystallography Open Database"}, "values": {"host_band_gap_eV": 3.37, "stable_charges": [0, -1, -2], "transition_levels": [{"charges": "0/-1", "above_valence_band_eV": 0.05, "below_conduction_band_eV": 3.32, "kind": "shallow acceptor"}, {"charges": "-1/-2", "above_valence_band_eV": 0.19, "below_conduction_band_eV": 3.18, "kind": "shallow acceptor"}]}, "ground_state": {"method": "r²SCAN", "program": "our DFT code", "energy_above_hull_meV_per_atom": 10, "magnetic_order": "none"}, "notes_on_the_results": {"notes": ["VASP then ran HSE06 on three of the defect's structures and on the perfect cell, with the atoms held. Those are the states that were stable in r²SCAN or might become so, and the hybrid hasn't tested any other charge. The valence-band top is the perfect cell's highest level, moved by r²SCAN's step from its k-point to the true top, and the gap of 3.4 eV is HSE06's by our DFT code. These values leave out spin–orbit coupling, which narrows the ground state's gap by 0.05 eV.", "As the Fermi level rises through the gap, the defect's charge goes from 0 to −1, then −2. (0/−1) is shallow: no deeper state of its hole was found, and a hydrogen-like model with a calculated band mass of 0.65 free-electron masses binds it by roughly 0.048 eV. (−1/−2) is shallow: no deeper state of its hole was found, and a hydrogen-like model with a calculated band mass of 0.65 free-electron masses binds it by roughly 0.19 eV. No positive state was found to be stable in the gap.", "Counting from the valence-band top, the study from r²SCAN's energies, in the same gap, has (0/−1) shallow, about 0.048 eV from the valence-band top by a hydrogen-like model; (−1/−2) shallow, about 0.19 eV from the valence-band top by a hydrogen-like model.", "At a charge of −2, its 6 nearest O (at first 2.08 to 2.14 Å away) move by 0.1 to 0.4 Å outwards.", "In HSE06 some of the charge is in a band at a charge of −1, so that state is left out.", "At a charge of 0, HSE06 leaves a force of 0.9 eV/Å, net of any in the perfect cell, on an atom of a localised state that misses being stable by 0.31 eV, so that state might gain up to some tenths of an eV by relaxing.", "These further numbers aren't settled. A state at a charge of −1 isn't counted, since some of the charge is in a band. If it is counted, then by HSE06's own states, at 0, −1 and −2, (−1/−2) lies 0.22 eV above the valence-band top. The energy of so spread a hole depends on the cell. At its one k-point, the perfect crystal's highest filled level lies 0.11 eV below the valence-band top, and the hole gains up to 0.07 eV by exchange with itself.", "A shallow level's depth isn't the hybrid's own, since the model takes its mass and permittivity from the study in r²SCAN. HSE06 often makes so wide a gap too narrow, by a few tenths of an eV or, in the widest, by over 2 eV, so levels may lie further from one edge or both than is given, and one just inside the true gap may be missed."], "on_the_method": {"known_error": "This sort of defect wasn't checked systematically, but donors' levels deeper than 0.1 eV were 0.3 eV from measured ones on average, and anion vacancies' 0.5 eV."}}, "run_times": {"this_property": ["Our DFT code, r²SCAN single point (32 atoms, 24 k-points): 17 s on 4 vCPUs (AMD EPYC).", "Our DFT code, HSE06 single point with band energies (32 atoms, 24 k-points, bands at 1 k-point): 3.0 min on 16 vCPUs (AMD EPYC).", "Our DFT code, r²SCAN single point with band energies (32 atoms, 54 k-points, bands at 4 k-points): 11 s on 16 vCPUs (AMD EPYC).", "Our DFT code, r²SCAN DFPT Γ-point phonons, permittivity and Born charges with their ground state (32 atoms, 36 k-points, further k-points of its own for the field's response): 3.0 min on 16 vCPUs (Intel Xeon).", "pydefect, finite-size charge corrections, 28 runs: 2 to 5 s each on 4 vCPUs, summing to 79 s.", "Its runs, timed or not, include those on the perfect crystal, and the semilocal search for the defect's structures."]}}